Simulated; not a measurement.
{"formula": "NiBi2", "space_group": "C2/m", "property": "surface energy and work function", "of": {"face": "(0 0 1)", "termination": "Bi, with Bi at 0.71 Å and Ni at 0.93 Å beneath it as cut"}, "method": {"name": "r²SCAN on a slab", "program": "dft", "known_error": "In our r²SCAN tests, work functions were 0.2 eV too low on average and up to 0.7 (37 faces of 16 crystals), and five elements' mean surface energies within 21% of measurement; compounds' are untested."}, "notes": ["The slab has no spin, so any moment that Ni would take up at the face is left out.", "The surface stress is rough: in our test on one face of a metal, it went from 0.8 to 1.9 N/m with the mesh and the thickness.", "Layers, chains or molecules can stay where the learned potential left them, with forces under the limit, so the outer atoms' moves are unsure.", "The cut breaks 7.6 Ni–Bi (2.93 Å) bonds per nm², for the two new faces together.", "The slab is bare and stoichiometric. A learned potential (PET-OMat) chose its cut and starting positions, from which r²SCAN relaxed it. A reconstruction may have been missed, and no other thickness was tried.", "The values leave out spin–orbit coupling.", "The remaining notes are on the crystal's structure and ground state.", "The measured crystal that matches it was made under high pressure, and may be only metastable at normal pressure.", "A real form can lie above another if it is made at high pressure or temperature. DFT can also misrank two forms, as r²SCAN puts rutile above anatase, and hcp Co above bcc."], "caution": "The crystal's structure or ground state is in some doubt; see the notes after the results.", "values": {"surface_energy_J_per_m2": 0.22, "work_function_eV": 4.04, "tensile_surface_stress_averaged_over_directions_N_per_m": 0.3, "outer_atoms_move_out_from_slab_middle_A": {"Bi": -0.11}}, "structure": {"cell": {"a": 13.041, "b": 4.059, "c": 5.555, "beta": 100.12}, "sites": [["Ni", "4i", 0.2307, 0, 0.3506], ["Bi", "4i", 0.1632, 0, 0.8194], ["Bi", "4i", 0.4099, 0, 0.6897]], "relaxed_in": "r²SCAN", "starting_structure": "a measured one from the Crystallography Open Database", "slab": {"atoms": 18, "thickness_A": 16.4, "surface_cell": {"a": 4.06, "b": 6.83, "gamma": 72.7}}}, "ground_state": {"method": "r²SCAN", "program": "dft", "energy_above_hull_meV_per_atom": 21, "magnetic_order": "none"}, "notes_on_the_results": {"notes": ["The remaining notes are on the crystal's structure and ground state.", "Another structure of this formula, one built by analogy with a form of NiSb₂, in space group Pnnm, lies 7 meV per atom below the crystal."]}, "run_times": {"this_property": ["The learned potential PET-OMat, first guess at the structure, which DFT may not use (6 atoms): 13 s on 4 vCPUs (Intel Xeon).", "The learned potential PET-OMat, screening and relaxations of candidate slabs, 3 runs (at most 112 atoms): from 29 s (1 face) to 1.7 min (14 faces) on 16 vCPUs (Intel Xeon), summing to 2.8 min.", "r²SCAN relaxation in a fixed cell, 3 runs (cell with vacuum, 5 steps): from 17 s (12 atoms, 63 k-points) to 36 s (18 atoms, 45 k-points) on 16 vCPUs (AMD EPYC), summing to 81 s.", "r²SCAN single point, 6 runs: from 20 s (12 atoms, 140 k-points, cell with vacuum) to 42 s (18 atoms, 112 k-points, cell with vacuum) on 16 vCPUs (AMD EPYC), summing to 2.8 min.", "Together these used 1.9 vCPU-hours.", "These runs were for 3 cuts of its faces together."]}}